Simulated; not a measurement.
{"formula": "TiSnO4", "space_group": "I-4m2", "property": "Raman spectrum", "method": {"name": "harmonic modes at Γ, from force constants, Born charges and Raman tensors by perturbation theory in r²SCAN, with Placzek's formula for a powder's areas at 532 nm and 300 K, off resonance", "program": "The DFT code, with our own scripts for the modes, their symmetries and their areas", "known_error": "In our tests on 40 insulators, half of 110 measured Raman lines were met within 1.4%, and nine in ten within 7%; the line of largest area was the one that is measured strongest in 8 of 10 crystals (whose spectra we took from memory), and no efficiency was set against a measured one."}, "notes": ["Strongest means of largest area. Widths aren't calculated, and a narrow line may stand taller.", "Only a few kinds of bond are examined in naming a mode's motion, so it may also stretch others.", "The values leave out spin–orbit coupling.", "The remaining notes are on the crystal's structure and ground state.", "The gap in r²SCAN is typically 20 to 30% too narrow, by our tests."], "structure": {"cell": {"a": 3.853, "c": 10.197}, "sites": [["Ti", "2a", 0, 0, 0], ["Sn", "2c", 0, 0.5, 0.25], ["O", "4e", 0, 0, 0.1954], ["O", "4f", 0, 0.5, 0.0424]], "relaxed_in": "r²SCAN", "starting_structure": "a calculated one from the Alexandria database"}, "values": {"lines_allowed_by_symmetry": 10, "strongest_line_cm-1": 100, "strongest_line_percent_of_area": 68, "strongest_line_efficiency_1e-9_per_cm_per_sr": 2500, "total_efficiency_1e-9_per_cm_per_sr": 3700, "lines": [{"frequency_cm-1": 100, "symmetry": "E", "area_percent_of_strongest": 100, "kinetic_energy_and_motion": "Ti 75%, Sn 20%; stretches Ti–O"}, {"frequency_cm-1": 194, "symmetry": "E", "area_percent_of_strongest": 3, "kinetic_energy_and_motion": "O 99%"}, {"frequency_cm-1": 262, "symmetry": "E", "area_percent_of_strongest": 8, "kinetic_energy_and_motion": "O 78%, Sn 19%"}, {"frequency_cm-1": 332, "symmetry": "B2", "area_percent_of_strongest": 6, "kinetic_energy_and_motion": "Sn 48%, O 28%, Ti 24%; stretches Sn–O"}, {"frequency_cm-1": 438, "symmetry": "B2", "area_percent_of_strongest": 2, "kinetic_energy_and_motion": "Ti 55%, O 45%; stretches Ti–O"}, {"frequency_cm-1": 439, "symmetry": "E", "area_percent_of_strongest": 11, "kinetic_energy_and_motion": "O 96%; stretches Ti–O"}, {"frequency_cm-1": 479, "symmetry": "A1", "area_percent_of_strongest": 15, "kinetic_energy_and_motion": "O 100%; stretches Sn–O"}, {"frequency_cm-1": 528, "symmetry": "B2", "area_percent_of_strongest": "<1", "kinetic_energy_and_motion": "O 99%; stretches Sn–O"}, {"frequency_cm-1": 557, "symmetry": "A1", "area_percent_of_strongest": "<1", "kinetic_energy_and_motion": "O 100%; stretches Ti–O"}, {"frequency_cm-1": 780, "symmetry": "E", "area_percent_of_strongest": "<1", "kinetic_energy_and_motion": "O 95%; stretches Sn–O"}], "optical_modes_by_where_symmetry_allows_them": {"Raman": "2A1", "Raman and infrared": "3B2 + 5E"}, "mean_electronic_permittivity": 4.83}, "ground_state": {"method": "r²SCAN", "program": "dft", "energy_above_hull_meV_per_atom": 82, "magnetic_order": "none"}, "notes_on_the_results": {"notes": ["For the three strongest lines, the sites with at least 15% of the kinetic energy are: Ti (75%) and Sn (20%) in the E line at 100 cm⁻¹; O2 (94%) in the A1 line at 479 cm⁻¹; O2 (89%) in the E line at 439 cm⁻¹. An element's sites are numbered in the structure's order.", "Polar modes are given at their transverse frequencies, with only the Raman area that is scattered within about 15 cm⁻¹ of those. Their longitudinal and oblique waves scatter at other frequencies, up to 824 cm⁻¹, and are left out of the lines, the total and the shares.", "A separate calculation of its harmonic spectrum, by frozen waves, found no imaginary mode at its own wavevectors.", "The remaining notes are on the crystal's structure and ground state.", "Another structure of this formula, one from the Materials Project in space group Cmmm, lies 56 meV per atom below the crystal."]}, "run_times": {"this_property": ["r²SCAN DFPT Γ-point phonons, permittivity and Born charges with their ground state (6 atoms, 147 k-points, further k-points of its own for the field's response): 30 s on 4 vCPUs (AMD EPYC).", "r²SCAN DFPT Raman tensors and χ⁽²⁾ with their ground state (6 atoms, 4×4×4 k-mesh, 8×8×8 k-mesh for the density and further k-points of its own for the field's response): 22 s on 16 vCPUs (AMD EPYC).", "Together these used 7.9 vCPU-minutes."]}}